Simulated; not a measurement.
{"formula": "LaCeAsO2", "space_group": "I4mm", "property": "effective masses", "method": {"name": "r²SCAN without spin–orbit coupling or phonons, as the bare bands' conductivity masses, averaged over each edge's carriers at 300 K", "program": "The DFT code and BoltzTraP2 26.3.1"}, "notes": ["A carrier's mass is the harmonic mean over directions.", "The distance to the next band is the least at one k-point, among the states within 0.1 eV of the edge.", "Coordinates of k are in the reciprocal axes of the conventional cell."], "caution": "Some of these results are doubtful; see the notes after them.", "values": {"electron_mass_mₑ": 13, "electron_masses_by_direction_mₑ": {"in the ab plane": 13, "along c": 14}, "electron_density_of_states_mass_mₑ": 22, "effective_density_of_conduction_states_at_300_K_per_cm3": 2.6e+21, "conduction_bottom_at": "near k = (0.27, 0.27, 0)", "distance_to_the_next_conduction_band_eV": 0.02, "hole_mass_mₑ": 0.77, "hole_masses_by_direction_mₑ": {"in the ab plane": 0.56, "along c": 3.5}, "hole_density_of_states_mass_mₑ": 2.4, "effective_density_of_valence_states_at_300_K_per_cm3": 9.5e+19, "valence_top_at": "Γ", "distance_to_the_next_valence_band_eV": 0.0}, "structure": {"cell": {"a": 3.912, "c": 12.587}, "sites": [["La", "2a", 0, 0, 0], ["Ce", "2a", 0, 0, 0.2974], ["As", "2a", 0, 0, 0.6544], ["O", "4b", 0, 0.5, 0.3907]], "relaxed_in": "r²SCAN", "starting_structure": "a calculated one from the Alexandria database"}, "ground_state": {"method": "r²SCAN", "program": "dft", "energy_above_hull_meV_per_atom": 25, "magnetic_order": "none"}, "notes_on_the_results": {"notes": ["Two bands meet at the valence top, to within 5 meV.", "HSE06 puts the conduction bottom at Γ, so the electrons' masses may differ from these.", "The conduction band may be cerium's 4f, which r²SCAN misplaces.", "The remaining notes are on the crystal's structure and ground state.", "One compound that might be among its lowest competing phases, Ce₁₆O₂₇ (from the Materials Project, space group P1, with 86 atoms in its primitive cell), went uncalculated, so the energy above the hull may be too low.", "In r²SCAN, a gap as narrow as this crystal's is often half the real one, or less."], "on_the_method": {"known_error": "We have no test on bands as narrow as its electrons', whose masses depend strongly on the functional, and whose real carriers often hop as small polarons."}}, "run_times": {"this_property": ["r²SCAN single point with band energies, 7 runs (5 atoms, 243 k-points): from 8 s (bands at 1 k-point) to 20 s (bands at 248 k-points) on 4 vCPUs, summing to 96 s.", "BoltzTraP2, band interpolation and Boltzmann transport (5 atoms, 9 bands, 762 irreducible k-points): 40 s on 4 vCPUs (AMD EPYC).", "Together these used 9.1 vCPU-minutes."]}}